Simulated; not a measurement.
{"property": "adsorption energy", "adsorbate": "Pt(MeCp)Me3", "adsorbate_name": "trimethyl(methylcyclopentadienyl)platinum", "adsorbate_formula": "C9H16Pt", "surface": "bare RuAl(110)", "series": ["Adsorption of Pt(MeCp)Me3 on bare silicides and aluminides, changing the compound"], "definition": "The energy of the slab with one adsorbate, less those of the relaxed clean slab and the free adsorbate, so that a negative one means binding. It has no zero-point, thermal or spin–orbit term.", "method": "Plane-wave PAW DFT, with a dipole correction and Gaussian smearing of 0.2 eV, extrapolated to none. r²SCAN+rVV10 relaxed the slabs at a cutoff of 570 eV with a shifted 2×2 mesh, and their energies are single points with a Γ-centred 3×3 mesh. rev-vdW-DF2 and vdW-DF2 each relaxed the lowest structure and its references again, with no search of its own (so a looser form may be lower in it) and with the slab scaled to its own lattice, at 510 eV (570 for vdW-DF2). The free adsorbate is in a box, at Γ with 0.01 eV of smearing, relaxed from a conformer that the learned potential OrbMol chose. The DFT code's cutoffs are the middle of a smooth edge, and its single points have its search for lower electronic states. The slab's runs have no spin, though r²SCAN+rVV10 would lower the clean one's free energy at this smearing by 0.04 eV by making it magnetic, which is probably an artefact.", "slab": "The slab was cut from the bulk crystal, with 4 atomic layers. The lowest 2 are held at the bulk's places. Its cell has 32 Ru and 32 Al, and one adsorbate on one side, which is 1.00 per nm².", "search": "The learned potential PET-MAD with D3 and another learned potential proposed poses from 240 starts and 48 further moves. DFT took a few steps in 16 trials, and went on to relax 5. The search was for the whole molecule, and didn't look for its reactions, whose products may lie much lower. A further search with PET-MAD, from 80 more starts, let the molecule's ligands slip on its metal, and DFT's trials include its best whole poses. Starts were put in contact, so a barrier may lie between the gas and a structure here.", "known_errors": "Against 16 measured energies of NH₃ and small organic molecules on Cu, Ag, Au and Pt, r²SCAN+rVV10 failed our check. It missed them by 0.22 eV on average (31% of their mean), always binding too strongly, and changes between like cases by 0.22 eV (42%). The other methods' errors in the energies were 11% in rev-vdW-DF2, 34% in vdW-DF2 and 55% in RPBE (4 cases). None of those adsorbates had Pt. Against the RPA on its own structures, on Cu, Ru, Mo and TiN, r²SCAN+rVV10 bound molecules more strongly by 0.42 eV on average (44%, in 38 cases), and atoms and radicals by 0.45 eV (12%, in 17). rev-vdW-DF2 did so by 21% and 13%. In 70 random cases, two searches that were at least as thorough as this one differed by over 0.05 eV in five (by up to 1.2 eV, or about 50%), and in a sixth only one of them found a minimum with the molecule whole. So a lower structure is missed in a few per cent or more. In 25 cases, 1.3 to 2 times the area moved the energy by 0.02 eV on average (1%), and 0.19 at most. On ten metallic faces two more held layers moved CO's and O's energies by 0.06 eV on average (2%), and by 0.13 at most.", "notes": ["A ligand has slipped or loosened, so that 4 of the molecule's 8 Pt–C bonds are still near a normal length."], "doubts": ["Some of these results are doubtful; see the notes after them."], "adsorption_energy_eV": {"r²SCAN+rVV10": -2.79, "rev-vdW-DF2": -2.56, "vdW-DF2": null}, "why_null": {"vdW-DF2": "It didn't keep this form in that functional. It is split into C3H9Pt (bonded to the surface's Al and Ru) and C6H7 (bonded to the surface's Ru). Within the adsorbate 5 Pt–C bonds opened."}, "agreement": "The 2 functionals agree on the sign. They span 0.23 eV, or 8% of r²SCAN+rVV10's value.", "lower_product_from_another_start": {"about": "So in r²SCAN+rVV10 the whole adsorbate is at best metastable. The barrier to this wasn't calculated and may be high, and other products may lie lower.", "binding": "It is split into C8H12Pt (bonded to the surface's Al and Ru), CH3 (bonded to the surface's Al and Ru) and H (bonded to the surface's Ru). Within the adsorbate 4 Pt–C and 1 C–H bonds opened.", "energy_from_the_same_zero_eV": {"r²SCAN+rVV10": -3.38, "rev-vdW-DF2": -2.96, "vdW-DF2": -1.39}}, "in_r²SCAN+rVV10": {"geometry": {"about": "A bond here is a distance within 0.4 Å of the sum of two covalent radii, or 0.3 Å with H.", "binding": "Its Pt is bonded to 1 Al and 2 Ru of the surface; 5 of its C are each bonded to 1 Ru of the surface; 1 of its H is bonded to 1 Ru of the surface; 1 of its C is bonded to 1 Al of the surface. Within the adsorbate 4 Pt–C bonds opened.", "bonds_to_the_surface": {"adsorbate Pt (which had bonds to 8 C) to surface Ru": {"ang": [2.57, 2.87], "bond_index_ICOBI": [0.29, 0.17]}, "adsorbate C (which had bonds to 2 C, 1 H and 1 Pt) to surface Ru": {"ang": [2.19, 2.22, 2.25], "bond_index_ICOBI": [0.45, 0.41, 0.38]}, "adsorbate C (which had bonds to 3 C and 1 Pt) to surface Ru": {"ang": [2.22], "bond_index_ICOBI": [0.42]}, "adsorbate C (which had bonds to 3 H and 1 Pt) to surface Ru": {"ang": [2.23], "bond_index_ICOBI": [0.34]}, "adsorbate H (which had bonds to 1 C) to surface Ru": {"ang": [1.82], "bond_index_ICOBI": [0.12]}, "adsorbate Pt (which had bonds to 8 C) to surface Al": {"ang": [2.73], "bond_index_ICOBI": [0.2]}, "adsorbate C (which had bonds to 2 C, 1 H and 1 Pt) to surface Al": {"ang": [2.29], "bond_index_ICOBI": [0.35]}}, "height_of_its_lowest_C_over_the_outermost_Al_and_Ru_ang": 2.06, "its_most_changed_bonds_free_and_adsorbed_ang": {"Pt–C": [[2.327, 4.634], [2.325, 4.557], [2.349, 3.49], [2.328, 3.313]], "C–C": [[1.421, 1.539], [1.434, 1.516], [1.431, 1.481], [1.49, 1.511]], "C–H": [[1.092, 1.196], [1.079, 1.107], [1.09, 1.099], [1.089, 1.097]]}, "largest_move_in_the_slab_but_for_H_ang": {"Ru": 0.27}, "shortest_distance_to_its_periodic_images_ang": 2.71}, "parts_of_the_energy_eV": {"straining_the_slab": 0.45, "straining_the_adsorbate": 6.27, "between_its_periodic_images_without_the_slab": -0.05, "joining_the_two_in_those_shapes": -9.46}, "rVV10's_term_within_the_whole_eV": -1.09, "bader_charges_e": {"net_on_the_adsorbate's_atoms": -1.46, "at_its_closest_bonds_before_and_after": {"adsorbate C (which had bonds to 3 C and 1 Pt)": [-0.06, -0.14], "adsorbate C (which had bonds to 3 H and 1 Pt)": [-0.07, -0.29], "adsorbate H (which had bonds to 1 C)": [-0.02, -0.02], "surface Ru": [-1.84, -1.65]}}, "dipole_of_the_free_adsorbate_debye": 1.8, "work_function_clean_and_covered_eV": [4.82, 4.02], "d_band_centre_of_the_clean_site_from_the_fermi_level_eV": {"Ru": -0.92}, "other_relaxed_structures": [{"binding": "Its Pt is bonded to 2 Al and 2 Ru of the surface; 4 of its C are each bonded to 1 Ru of the surface; 4 of its H are each bonded to 1 Ru of the surface; 1 of its C is bonded to 2 Ru of the surface. Within the adsorbate 4 Pt–C bonds opened.", "closest_bonds": ["adsorbate Pt (which had bonds to 8 C) to surface Al, 2.37 Å", "adsorbate Pt (which had bonds to 8 C) to surface Ru, 2.79 Å"], "energy_from_the_same_zero_eV": -2.53}, {"binding": "2 of its H are each bonded to 1 Ru of the surface.", "closest_bonds": ["adsorbate H (which had bonds to 1 C) to surface Ru, 2.01 Å", "adsorbate H (which had bonds to 1 C) to surface Ru, 2.01 Å"], "energy_from_the_same_zero_eV": -1.26}], "structure": {"about": "In Å, from the slab's nearest atom, with z along the outward normal.", "cell_ang": [[11.907, 0.0, 0.0], [-5.954, 8.42, 0.0], [0.0, 0.0, 27.0]], "adsorbate": ["Pt 1.96 0.46 2.03", "C 0.79 4.94 1.82", "C 0.37 3.57 1.93", "C -0.87 3.26 2.73", "C 1.63 2.72 2.18", "C 2.78 3.67 1.92", "C 2.27 5.00 1.82", "H 0.21 5.74 2.28", "H -0.61 3.16 3.80", "H -1.38 2.34 2.44", "H -1.60 4.07 2.63", "H 1.61 2.46 3.25", "H 3.72 3.49 2.41", "H 2.79 5.86 2.24", "C -0.09 -0.05 2.23", "H -0.38 0.66 3.01", "H -0.20 -1.06 2.62", "H -1.02 0.13 1.50", "C 3.83 0.80 2.91", "H 3.59 0.99 3.97", "H 4.38 1.67 2.54", "H 4.48 -0.07 2.86", "C 2.30 -1.49 2.69", "H 2.16 -1.44 3.78", "H 1.58 -2.22 2.30", "H 3.31 -1.85 2.49"], "nearest_atoms_of_the_slab": ["Ru 0.00 0.00 0.00", "Ru 3.06 4.28 -0.16", "Ru 0.04 4.27 -0.15", "Al 1.51 2.17 -0.05", "Ru 3.06 0.02 -0.25", "Ru -2.90 0.06 -0.28", "Al 1.53 -2.08 -0.31", "Al 1.54 6.39 -0.30", "Al -1.42 2.18 -0.31", "Al 4.51 2.17 -0.27", "Al -1.42 -2.10 -0.33", "Al 4.51 -2.06 -0.32", "Ru -2.93 4.26 -0.30", "Ru 5.98 0.07 -0.28", "Ru 0.08 -4.18 -0.29", "Al -1.42 0.06 -2.35"]}}, "as_the_other_functionals_relaxed_it": {"rev-vdW-DF2": {"lattice_longer_by_percent": 0.5, "bond_from_its_Pt_to_Ru_ang": 2.6}}, "orbital_levels_from_the_vacuum_eV": {"about": "An empty level within 1.2 eV of the vacuum is left out.", "r²SCAN+rVV10": {"free_adsorbate": {"highest_filled": -5.28}}}, "notes_on_the_results": {"doubts": ["It counts as whole, but has 4 Pt–C bonds stretched by over 18%, and so has gone part of the way to a reaction."]}, "runs_below": "They are those on the slab with its adsorbate, and any that ran out of memory. The references' had like inputs, and are left out with their warnings. The first steps were stopped after six on purpose, which the DFT code can call a failure.", "run_times": ["relaxations with a learned potential, and not DFT (90 atoms): 43 s on one shared H100.", "search for poses with the learned potential PET-MAD-S 1.6.0 and D3, 2 runs (90 atoms): 879 to 1,105 s each on 16 vCPUs (AMD EPYC, Intel Xeon).", "r²SCAN+rVV10 first steps from several poses in the DFT code, 5 runs (90 atoms): 370 to 881 s each on 8 vCPUs (AMD EPYC, Intel Xeon).", "r²SCAN+rVV10 relaxation, 5 runs (90 atoms): 157 to 550 s each on 8 vCPUs (AMD EPYC, Intel Xeon).", "r²SCAN+rVV10 single point, 4 runs (90 atoms): 258 to 669 s each on 8 vCPUs (AMD EPYC).", "rev-vdW-DF2 relaxation, 2 runs (90 atoms): 117 to 242 s each on 8 vCPUs (AMD EPYC).", "rev-vdW-DF2 single point, 2 runs (90 atoms): 152 to 297 s each on 8 vCPUs (Intel Xeon).", "vdW-DF2 relaxation, 2 runs (90 atoms): 534 to 1,067 s each on 8 vCPUs (AMD EPYC, Intel Xeon).", "vdW-DF2 single point, 2 runs (90 atoms): 108 to 196 s each on 8 vCPUs (AMD EPYC, Intel Xeon)."]}